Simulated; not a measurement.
{"formula": "Zr4InSbN2", "space_group": "P-6m2", "property": "Bader charges", "method": {"name": "r²SCAN, with Bader's analysis of the density", "program": "our DFT code", "known_error": "In our tests on over 100 crystals, our DFT code's and VASP's mean charges of an element differed by 0.01 e in the median, and by about 0.3 e at most, in perchlorates, where our DFT code's match a calculation with all the electrons."}, "notes": ["A Bader charge is not an oxidation state: in a salt it's usually smaller, and in an alloy it also counts how the atoms share the space.", "Our own script averages the atoms' charges, and gives any maximum of the density on a bond between two like atoms of a non-metal or metalloid to those atoms.", "Electrons between the atoms, as in an electride, count as an atom's unless the density has a maximum there.", "The values leave out spin–orbit coupling."], "structure": {"cell": {"a": 3.388, "c": 14.093}, "sites": [["Zr", "2g", 0, 0, 0.3434], ["Zr", "2h", "1/3", "2/3", 0.1739], ["In", "1a", 0, 0, 0], ["Sb", "1d", "1/3", "2/3", 0.5], ["N", "2i", "2/3", "1/3", 0.2561]], "relaxed_in": "r²SCAN", "starting_structure": "a calculated one from the Open Quantum Materials Database"}, "values": {"mean_charges_e": {"Zr": 1.54, "In": -1.0, "Sb": -1.17, "N": -1.99}, "mean_basin_volumes_Å3": {"Zr": 14.5, "In": 29.0, "Sb": 27.2, "N": 13.0}}, "ground_state": {"method": "r²SCAN", "program": "our DFT code", "energy_above_hull_meV_per_atom": 101, "magnetic_order": "none"}, "run_times": {"this_property": ["Our DFT code, r²SCAN single point with Bader charges (8 atoms, 900 k-points): 53 s on 4 vCPUs (Intel Xeon)."]}}